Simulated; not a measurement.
{"formula": "Fr2TcBr6", "space_group": "Fm-3m", "property": "band gap", "method": {"name": "HSE06, without phonons or spin–orbit coupling", "program": "dft", "known_error": "In our one test on a magnet of a 4d or 5d metal HSE06's gap was about 2 eV wider than the measured one, and in 44 magnetic insulators of 3d metals it missed by 0.7 eV on average."}, "notes": ["Whether the gap is direct is judged in the zone of the magnetic cell, which is twice as large as the crystal's primitive cell and folds its bands.", "Excitations within a partly filled d shell can absorb light far below this gap.", "Spin–orbit coupling, which is left out, may change this gap.", "The remaining notes are on the crystal's structure and ground state.", "Nearly all the compounds of Fr from which the hull is built are copies of like elements' compounds, so a missing competing phase is likelier than usual.", "r²SCAN+rVV10 can choose the wrong magnetic order, or give one to a crystal that really has none."], "structure": {"cell": {"a": 10.757}, "sites": [["Fr", "8c", 0.25, 0.25, 0.25], ["Tc", "4a", 0, 0, 0], ["Br", "24e", 0.235, 0, 0]], "relaxed_in": "r²SCAN+rVV10", "starting_structure": "a guess, made by putting other elements into another crystal's structure, with its cell estimated from like compounds, by learned potentials and a fit to DFT's volumes"}, "values": {"band_gap_eV": 2.8, "gap_type": "direct", "least_direct_gap_eV": 2.8, "band_gap_with_spin_orbit_eV": null}, "ground_state": {"method": "r²SCAN+rVV10", "program": "dft", "energy_above_hull_meV_per_atom": 0, "band_gap_eV": 1.93, "band_gap_with_spin_orbit_eV": 1.87, "magnetic_order": "antiferromagnetic"}, "notes_on_the_results": {"notes": ["HSE06 with spin–orbit coupling isn't set up here for magnets. The change that the coupling makes in r²SCAN+rVV10 would leave a gap of 2.74 eV, but what it does to this partly filled shell there needn't hold in HSE06."]}, "run_times": {"this_property": ["HSE06 single point with band energies (18 atoms, 8 k-points, bands at 1 k-point, spin-polarised): 25 s on 32 vCPUs (Intel Xeon)."]}}